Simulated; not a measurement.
{"formula": "Ce3Ru4Sn13", "space_group": "Pm-3n", "property": "relaxed structure and formation energy", "method": {"name": "r²SCAN", "program": "dft", "known_error": "On alloys and other crystals with few anions or none in our tests, it missed measured formation enthalpies by 0.05 eV per atom and volumes by 1.5% on average. Its competing phases and elements may have used any of our builds. Put on one zero, their energies agreed within 0.13 meV per atom in nine of ten, but about one magnetic run in fifty ended in another state."}, "notes": ["A learned potential took the relaxation's first steps, and DFT finished it. No distortion of lower symmetry was looked for, except any that an order of spins or orbitals brings, so the crystal may be unstable against one.", "The values with spin–orbit coupling rest on a further run, with no atom moved and the spins started along c. All the others leave it out.", "The hull is built from a list of measured and predicted phases of these elements, in the same method. Most of those were relaxed by a learned potential and then loosely by DFT, which in a few left the potential's cell as it was.", "In our tests the cohesive energies of 22 transition metals missed by 0.4 eV per atom on average, and a compound carries its elements' errors in proportion.", "The states at the Fermi level are averaged over about 0.1 eV.", "A label such as Sn1 counts that element's sites, in the structure's order.", "The formation energy is relative to fcc Ce, hcp Ru and grey Sn.", "Our list of phases has no other structure of this formula, so none was compared.", "r²SCAN leaves the 4f electron of trivalent Ce at the Fermi level, which can make an insulator a metal. A partly filled 4f shell has several states in r²SCAN, and a calculation can end in one that is up to 0.1 eV per atom above the lowest. r²SCAN puts grey tin, the reference for Sn, about 0.1 eV per atom too far below white tin, the metal (against the real difference in Mehl et al., arXiv:2010.07168). So a metal's formation energy can be about 0.1 eV too high for each Sn atom, as our fit to measured intermetallics also finds, with a wide scatter. That changes its energy above the hull only where elemental Sn is a competing phase.", "r²SCAN can give a metal moments that are too large, or that the real one lacks, and can choose the wrong order.", "The moment on Ce is the spin alone, without the orbital moment, which opposes the spin and is usually larger."], "caution": "Some of these results are doubtful; see the notes after them.", "structure": {"cell": {"a": 9.771}, "sites": [["Ce", "6c", 0.25, 0, 0.5], ["Ru", "8e", 0.25, 0.25, 0.25], ["Sn", "2a", 0, 0, 0], ["Sn", "24k", 0, 0.1546, 0.302]], "relaxed_in": "r²SCAN", "before_relaxation": {"source": "a calculated one from the Materials Project", "space_group": "Pm-3n", "cell": {"a": 9.79}, "sites": [["Ce", "6c", 0.25, 0, 0.5], ["Ru", "8e", 0.25, 0.25, 0.25], ["Sn", "2a", 0, 0, 0], ["Sn", "24k", 0, 0.1539, 0.303]]}}, "values": {"formation_energy_eV_per_atom": -0.427, "energy_above_hull_meV_per_atom": 0, "cohesive_energy_eV_per_atom": 4.4, "band_gap_eV": 0.0, "states_at_fermi_level_per_eV_per_atom": 0.48, "unenhanced_sommerfeld_coefficient_mJ_per_K2_per_mol_of_atoms": 1.13, "density_g_per_cm3": 8.43, "volume_Å3_per_atom": 23.32, "magnetic_order": "antiferromagnetic", "kind_of_order_is_decided_in_this_method": false, "net_moment_μB_per_formula_unit": 0.0, "formation_energy_with_spin_orbit_eV_per_atom": -0.426, "band_gap_with_spin_orbit_eV": 0.0, "states_at_fermi_level_with_spin_orbit_per_eV_per_atom": 0.48, "dimensions_of_bonding": 3, "is_polar": false, "nearest_neighbours_Å": {"Ru–Sn": 2.66, "Sn–Sn": 3.02, "Ce–Sn": 3.41}, "neighbours": {"Ce": "12 Sn (4 at 3.41 and 8 at 3.46 Å) and 4 Ru at 3.45 Å", "Ru": "6 Sn at 2.66 Å and 3 Ce at 3.45 Å", "Sn1": "12 Sn at 3.32 Å [icosahedron]", "Sn2": "2 Ru at 2.66 Å (133° apart), 4 Sn (1 at 3.02, 2 at 3.31 and 1 at 3.32 Å) and 3 Ce (1 at 3.41 and 2 at 3.46 Å)"}, "lowest_mixture_of_other_formulas": [{"formula": "CeRuSn3", "space_group": "Pm-3n", "share_of_atoms": 0.571, "formation_energy_eV_per_atom": -0.526, "structure_is_from": "the Materials Project"}, {"formula": "Ru3Sn7", "space_group": "Im-3m", "share_of_atoms": 0.286, "formation_energy_eV_per_atom": -0.166, "structure_is_from": "the Materials Project"}, {"formula": "CeSn3", "space_group": "Pm-3m", "share_of_atoms": 0.143, "formation_energy_eV_per_atom": -0.536, "structure_is_from": "the Materials Project"}], "energy_above_that_mixture_meV_per_atom": -2}, "notes_on_the_results": {"notes": ["The relaxed crystal is itself among the listed phases, one from the Materials Project, and the Materials Project or the COD lists a sample in its space group.", "The magnetic order is undecided, since a search that included doubled cells couldn't be completed, and an order in one may lie lower.", "A distortion to a lower symmetry shifts atoms by up to 0.04 Å, which is averaged out in the structure that is given."]}, "run_times": {"relaxation_and_ground_state": ["The learned potential PET-MAD, first guess at the structure, which DFT may not use (40 atoms): 12 s on 4 vCPUs (AMD EPYC).", "r²SCAN single point, 9 runs (spin-polarised): from 2.4 min (40 atoms, 3×3×3 k-mesh) to 24 min (80 atoms, 32 k-points, light settings) on 16 vCPUs, summing to 1.8 h.", "r²SCAN relaxation, 3 runs (spin-polarised): from 5.1 min (40 atoms, 5×5×5 k-mesh, 2 steps) to 2.0 h (80 atoms, 24 k-points, 8 steps) on 16 vCPUs (Intel Xeon), summing to 2.4 h.", "r²SCAN single point, 7 runs (light settings): from 10 s (40 atoms, 54 k-points) to 6.1 min (40 atoms, 54 k-points, spin-polarised) on 16 vCPUs, summing to 16 min.", "r²SCAN relaxation, unfinished (80 atoms, 54 k-points, spin-polarised): 5.0 h on 16 vCPUs (Intel Xeon).", "r²SCAN relaxation, 8 runs (40 atoms, spin-polarised): from 4.5 min (54 k-points, 7 steps) to 11 min (54 k-points, 9 steps) on 16 vCPUs (Intel Xeon), summing to 58 min.", "r²SCAN single point with band energies (40 atoms, 96 k-points, bands at 174 k-points, spin-polarised): 13 min on 16 vCPUs (Intel Xeon).", "r²SCAN single point with density of states (40 atoms, 3×3×3 k-mesh, 6×6×6 k-mesh for the density of states, spin-polarised): 6.7 min on 16 vCPUs (Intel Xeon).", "r²SCAN+SOC single point with density of states (40 atoms, 3×3×3 k-mesh, 6×6×6 k-mesh for the density of states): 26 min on 16 vCPUs (Intel Xeon).", "Together these used 179 vCPU-hours."]}}